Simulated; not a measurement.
{"formula": "EuAu3In3", "space_group": "Pmmn", "property": "electric field gradients and quadrupole couplings", "method": {"name": "r²SCAN", "program": "dft", "known_error": "These runs use the DFT code's usual PAW data, as the ground state did."}, "notes": ["The gradients are for atoms at rest. Vzz is the tensor's principal value of largest size. A coupling is the size of eQVzz/h, for the isotope's tabulated quadrupole moment Q (Stone, IAEA, INDC(NDS)-0833, 2021). A site's number counts its element's sites in the structure's order.", "Spin–orbit coupling is left out, which can move the gradients at and beside Eu, Au and In. In our tests it moved some heavy elements' by next to nothing, and Bi's in Bi₂Se₃ by over half.", "We haven't compared a gradient at Eu with measurement, so the known error doesn't cover it.", "At Eu, In1 and In2, a coarser mesh of k-points may change the gradient by up to a quarter, or by 0.04 × 10²¹ V/m² where it is small.", "The gradients are those of the magnetic state, whose order, uneven filling of the orbitals or slight distortion can give a site a gradient or an asymmetry that the structure's symmetry forbids. Where it makes a site's atoms differ, the largest is given. An NQR line leaves out the hyperfine field of that order, which would split it.", "The remaining notes are on the crystal's structure and ground state.", "r²SCAN puts Eu's filled 4f levels too high, which narrows the gap of a compound of divalent Eu or closes it, and its volume can be 5% too small.", "r²SCAN can choose the wrong magnetic order in a metal."], "caution": "Some of these results are doubtful; see the notes after them.", "values": {"sites": {"Eu": {"Vzz_1e21_V_per_m2": -3.93, "asymmetry": 0.6, "isotope": "151Eu", "quadrupole_coupling_size_MHz": 85.9, "highest_NQR_line_MHz": 24.3}, "Au1": {"Vzz_1e21_V_per_m2": 8.56, "asymmetry": 0.81, "Vzz_axis": "along c (towards a neighbouring In)", "isotope": "197Au", "quadrupole_coupling_size_MHz": 113, "highest_NQR_line_MHz": 62.5}, "Au2": {"Vzz_1e21_V_per_m2": 24.2, "asymmetry": 0.32, "Vzz_axis": "at 88° to its shortest bond (to In)", "isotope": "197Au", "quadrupole_coupling_size_MHz": 320, "highest_NQR_line_MHz": 163}, "In1": {"Vzz_1e21_V_per_m2": -2.53, "asymmetry": 0.98, "isotope": "115In", "quadrupole_coupling_size_MHz": 47.2, "highest_NQR_line_MHz": 7.22}, "In2": {"Vzz_1e21_V_per_m2": -4.76, "asymmetry": 0.31, "isotope": "115In", "quadrupole_coupling_size_MHz": 88.8, "highest_NQR_line_MHz": 14.7}}}, "structure": {"origin_choice": 2, "cell": {"a": 4.558, "b": 7.72, "c": 9.183}, "sites": [["Eu", "2a", 0.25, 0.25, 0.2248], ["Au", "2b", 0.25, 0.75, 0.4473], ["Au", "4e", 0.25, 0.0151, 0.9092], ["In", "2b", 0.25, 0.75, 0.1325], ["In", "4e", 0.25, 0.0492, 0.6153]], "relaxed_in": "r²SCAN", "starting_structure": "a calculated one from the Materials Project"}, "ground_state": {"method": "r²SCAN", "program": "dft", "energy_above_hull_meV_per_atom": 0, "magnetic_order": "antiferromagnetic", "kind_of_order_is_decided_in_this_method": false}, "notes_on_the_results": {"notes": ["By Löwdin's projections in the DFT code, Au1's d orbitals hold 9.60 electrons, and dxy + dx²−y² − (dxz + dyz)/2 − dz² is −0.03, with z along the axis of Vzz; Au2's d orbitals hold 9.67 electrons, and dxy + dx²−y² − (dxz + dyz)/2 − dz² is −0.02, with z along the axis of Vzz. These counts move charge from anions to cations, so they compare only between sites with like neighbours, and to about 0.03 electron. A positive imbalance makes Vzz more positive, but uneven p orbitals, which aren't counted, often outweigh it.", "The gradient at Au1 and Au2 is less sure than the known error says. Those of linear gold(I) were 11 to 38% too small, and those of square-planar gold(III) up to 1.9 mm/s off, most of all where the measured one is near zero.", "Where the asymmetry is near 1, Vzz's sign and axis say little.", "The remaining notes are on the crystal's structure and ground state.", "The magnetic order is undecided, since the lowest states are too close to rank with confidence.", "Spin–orbit coupling takes the ground state's density of states at the Fermi level from 0.41 to 0.51 per eV per atom."]}, "run_times": {"this_property": ["r²SCAN single point with electric field gradients (28 atoms, 160 k-points, spin-polarised): 5.7 min on 16 vCPUs (Intel Xeon).", "r²SCAN single point with electric field gradients on a coarser k-mesh as a check (28 atoms, 90 k-points, spin-polarised): 84 s on 16 vCPUs (Intel Xeon).", "r²SCAN single point (28 atoms, 160 k-points, spin-polarised): 3.6 min on 16 vCPUs (AMD EPYC).", "Together these used 2.9 vCPU-hours."]}}